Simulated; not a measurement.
{"fragment": "NH2", "formula": "H2N", "covered_by": "C2H5*, 6 in the cell, or 5.9 a nm²", "face": "Ru(0001)", "about": "Part of a network of reactions for the thermal atomic layer deposition of Ru on itself. The slab was cut from the crystal at rev-vdW-DF2's lattice (a = 2.711, c = 4.276 Å), and is 6.4 Å thick, with its lowest 50% of atoms held. In rev-vdW-DF2's tests of this slab with Cl, CO and an adatom, a finer k-mesh than the energies' moved an energy of adsorption by up to 0.01 eV (0.5%), a wider cell (where the site was the same) by 0.01 eV (0.6%), and more held layers by 0.07 eV (3.3%), where the percentages are of those energies' mean size.", "method": "Plane-wave PAW DFT in our DFT code. rev-vdW-DF2 made the structures and vibrations, from starts that learned potentials proposed, and r²SCAN+rVV10, optB88-vdW and RPBE are single points on those structures. optB88-vdW is close kin to rev-vdW-DF2, so their agreement shows little. RPBE has no dispersion, so it binds large fragments too weakly, to the slab and to each other. A star marks what is adsorbed. Energies are electronic, with no zero-point energy unless they say so. PET-MAD ran with D3 dispersion. The slab is Ru64, with its lowest 32 atoms held, in a cell of 1.02 nm² by 25 Å, with a dipole correction. Its k-mesh is 2×2 shifted for structures and 3×3 shifted for energies, which are extrapolated from a Gaussian smearing of 0.2 eV. Each energy had a search for lower electronic states. rev-vdW-DF2's also tested for a magnet, and the other methods have spin only where it found one. In a bond or a structure the slab's atoms are marked (s) and the layer's (l), and z is from the slab's highest atom under the layer alone. Atoms count as bonded within 1.22 times the sum of their covalent radii plus 0.1 Å, and hollows of different stacking aren't told apart. Wavenumbers are with the slab held still, so by the reduced mass the stretch of a bond to one of its atoms is too low, by up to about half where that atom is much the lighter. The layer is held still too, so the stretch of a heavy atom's bond to one of its light atoms can be several times too low. The layer's copies are spectators, and whatever the equation names is added to them. Every structure has that same count, which stay whole on the slab but are arranged anew, and its energy is taken against the layer alone, as its own search arranged it, which needn't be the lowest way. What is added can squeeze the spectators into the rest of a small cell, which can cost more than on a wide face at this coverage. Only a metal atom that is added, bare or in a complex, may bond to spectators, and not if one of its ligands is their like. Any other bond to one counts as another species, and so as another step. Whether such a layer would form, or last at a process's temperature, isn't tested here.", "the_layer_alone_in_rev-vdW-DF2": {"copies_by_their_bonds": {"C to 3 Ru; H to 1 Ru": 2, "C to 1 Ru": 2, "C to 3 Ru; H to 1 Ru (×2)": 1, "C to 2 Ru; H to 1 Ru": 1}}, "known_errors": ["Against 9 binding energies of H, O and small molecules on Ru, Rh and Ir, derived from measurements, the mean absolute error was 0.33 eV (29% of the mean size) in rev-vdW-DF2, 0.49 (43%) in r²SCAN+rVV10, 0.33 (29%) in optB88-vdW and 0.29 (25%) in RPBE. In rev-vdW-DF2, all of them were too strong. RPBE's error is mostly that of NH₃ and two alkanes, which it binds too weakly or not at all. In rev-vdW-DF2, 7 differences between them of over 0.2 eV (0.61 on average) were 25% off, and 100% had the right sign. So rev-vdW-DF2 missed our pass mark (0.2 eV and 25%, with differences under 50% off and 85% right in sign). Trends between faces are barely tested. No measured case had a halogen, a precursor or a large ligand, or was on Mo or a compound.", "That check is of clean faces. Among spectators only two values were checked, water's binding among O on Ru and CO's barrier to burning among O on Rh (with 0.44 of a layer, against the measured 0.5), and the mean absolute error was 0.18 eV (20% of the mean size) in rev-vdW-DF2, 0.33 (37%) in r²SCAN+rVV10, 0.18 (21%) in optB88-vdW and 0.27 (30%) in RPBE. These are too few for a pass.", "A lower arrangement may exist. A fragment that is no step's reactant has seldom had such a start.", "Of 161 random states and tops on covered faces, a search twice as long from another seed found one lower by over 0.1 eV for 29 (18%), by 1.12 eV at most, and only a higher one for 25. It found one for 1 of the 2 that had none.", "In 14 random cases with no spin in the narrower cells, VASP's r²SCAN+rVV10 gave the saddles' heights over their two ends within 0.008 eV of this program's on average (1.0% of their mean size), and 0.04 eV at worst."], "search": "The learned potential PET-MAD relaxed 72 starts, and then 32 changes to the lowest. Some were set aside, as a spectator broke up (19 starts). Another learned potential relaxed the lowest again. DFT relaxed 5 of the proposed structures.", "reaction": "NH3(g) → NH2* + 0.5 H2(g)", "its_energy_eV": {"covered": {"rev-vdW-DF2": -0.04, "r²SCAN+rVV10": -0.08, "optB88-vdW": -0.15, "RPBE": 0.72, "range": "0.87 eV, 352% of their mean size (0.11 eV without RPBE)", "signs": "differ, but only by RPBE's"}, "clean": {"rev-vdW-DF2": -0.75, "r²SCAN+rVV10": -0.81, "optB88-vdW": -0.73, "RPBE": -0.18}}, "rise_from_the_clean_face_eV": {"rev-vdW-DF2": 0.71, "r²SCAN+rVV10": 0.74, "optB88-vdW": 0.59, "RPBE": 0.9, "range": "0.31 eV, 42% of their mean size (0.15 eV without RPBE)", "signs": "agree"}, "in_rev-vdW-DF2": {"bonded": "N to 2 Ru", "bonded_on_the_clean_face": "N to 2 Ru", "bonds_to_the_slab_Å": {"N1–Ru(s)": [2.09, 2.18]}, "own_bonds_Å": {"N1–H2": 1.02, "N1–H3": 1.02}, "bader_charge_e": -0.37, "bader_charges_e": {"N1": -1.06, "H2": 0.34, "H3": 0.34}, "work_function_eV": {"the_layer_alone": 3.65, "with_it": 3.76}, "wavenumbers_cm-1": "258 304 474 636 650 688 1497 3319 3399", "to_the_nearest_spectators_Å": ["H2–H(l) 1.96", "H3–H(l) 1.98", "H3–H(l) 2.02"], "structure_Å": "N1 0.00 0.00 1.63; H2 -0.69 -0.42 2.25; H3 0.67 0.51 2.21; Ru(s) 0.59 -1.25 -0.07; Ru(s) -0.74 0.99 -0.05; H(l) -0.24 -2.33 2.24; H(l) 1.38 2.36 2.34; H(l) 2.65 0.78 1.92"}, "run_times": ["a search for a fragment's layers with the learned potential PET-MAD (141 atoms): 2,943 s on 16 vCPUs (AMD EPYC).", "anneals by molecular dynamics, and relaxations with a learned potential, and not DFT (106 atoms): 96 s on one shared H100.", "relaxations with a learned potential, and not DFT, 2 runs (106 to 109 atoms): 1 to 2 s each on one shared H100.", "rev-vdW-DF2 relaxation of a slab in our DFT code, 9 runs (106 to 109 atoms): 75 to 322 s each on 16 vCPUs (AMD EPYC, Intel Xeon).", "rev-vdW-DF2 single point on a slab in our DFT code, with a search for lower electronic states, 3 runs (106 to 109 atoms): 28 to 602 s each on 16 vCPUs (AMD EPYC, Intel Xeon).", "a search for a fragment's poses with the learned potential PET-MAD (67 atoms): 60 s on 16 vCPUs (AMD EPYC).", "a search for a fragment's poses among spectators with the learned potential PET-MAD (109 atoms): 645 s on 16 vCPUs (Intel Xeon).", "r²SCAN+rVV10 single point on a slab in our DFT code, with a search for lower electronic states, 2 runs (106 to 109 atoms): 183 to 194 s each on 16 vCPUs (AMD EPYC).", "optB88-vdW single point on a slab in our DFT code, with a search for lower electronic states, 2 runs (106 to 109 atoms): 52 to 201 s each on 16 vCPUs (AMD EPYC, Intel Xeon).", "RPBE single point on a slab in our DFT code, with a search for lower electronic states, 2 runs (106 to 109 atoms): 40 to 51 s each on 16 vCPUs (AMD EPYC).", "rev-vdW-DF2 force constants of an adsorbate by finite differences in our DFT code (109 atoms): 1,046 s on 16 vCPUs (Intel Xeon)."]}